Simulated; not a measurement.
{"formula": "BeGeAs2", "space_group": "I-42d", "property": "Pockels effect", "method": {"name": "r²SCAN perturbation theory for χ⁽²⁾, the Raman tensors, the Born charges and the vibrations at Γ, in a clamped cell at 0 K and at low optical frequency", "program": "The DFT code, with our own scripts for combining those by Veithen, Gonze and Ghosez's formula", "known_error": "In our tests on three crystals whose gaps in r²SCAN are under 1.5 eV, CdSe's r was 0.9 times the measured one, GaAs's 1.4 times, and CuCl's had the wrong sign."}, "notes": ["r is in Voigt's notation, with x, y and z along a, b and c. Symmetry gives the entries that aren't listed, and all change sign in the inverted crystal.", "Each largest value is over all polarisations of the light and directions of the field. The field's sense, which isn't given, is the one that makes r positive, and its parts' signs follow that.", "A field E changes the refractive index n by −n³rE/2."], "caution": "Some of these results are doubtful; see the notes after them.", "structure": {"cell": {"a": 5.399, "c": 10.85}, "sites": [["Be", "4a", 0, 0, 0], ["Ge", "4b", 0, 0, 0.5], ["As", "8d", 0.2217, 0.25, 0.125]], "relaxed_in": "r²SCAN", "starting_structure": "a calculated one from the Materials Project"}, "values": {"largest_r_pm_per_V": 1.59, "largest_n3r_pm_per_V": 59.4, "largest_n3r_over_the_permittivity_along_the_field_pm_per_V": 4.85, "of_the_largest_r": {"light_polarised": "at θ = 58° from z and φ = 45° from x", "field": "at θ = 48° from z and φ = 45° from x", "electrons_part_pm_per_V": 1.99, "ions_part_pm_per_V": -0.4, "clamped_permittivity_along_the_field": 12.2, "vibrations_that_give_most": [{"frequency_cm-1": 149, "part_pm_per_V": 0.28, "kinetic_energy": "68% on As and 25% on Ge"}, {"frequency_cm-1": 516, "part_pm_per_V": -0.26, "kinetic_energy": "91% on Be"}, {"frequency_cm-1": 274, "part_pm_per_V": -0.24, "kinetic_energy": "56% on As and 43% on Ge"}]}, "r_pm_per_V": {"r63": -1.47, "r41": -1.32}, "electrons_parts_pm_per_V": {"r63": -1.72, "r41": -1.74}, "ions_parts_pm_per_V": {"r63": 0.25, "r41": 0.42}, "refractive_indices_for_light_polarised": {"across c": 3.348, "along c": 3.327}}, "ground_state": {"method": "r²SCAN", "program": "dft", "energy_above_hull_meV_per_atom": 0, "magnetic_order": "none"}, "notes_on_the_results": {"notes": ["The electrons' response keeps r²SCAN's own gap, which is about 0.9 eV on its k-mesh, though a mesh can miss the band edges. The cell is clamped, as above its acoustic resonances, so the part that a piezoelectric strain adds is left out.", "The product n³r is largest for about the same light and field as r.", "The ratio of n³r to the clamped permittivity along the field is largest for about the same light and field as r.", "The k-points, the basis and the real-space grids leave an error of up to about 11% of the largest entry of χ⁽²⁾ or of the Raman tensors. That is the program's own bound, whose part from the k-points was 2 to 25 times the true error in our tests.", "The remaining notes are on the crystal's structure and ground state.", "At its size, the gap in r²SCAN is typically 20 to 40% too narrow, by our tests, and can be under half the real one."]}, "run_times": {"this_property": ["r²SCAN DFPT Raman tensors and χ⁽²⁾ with their ground state (8 atoms, 5×5×5 k-mesh, 640-point k-mesh for the field's response in a reduced basis): 75 min on 16 vCPUs (Intel Xeon).", "r²SCAN DFPT Γ-point phonons, permittivity and Born charges with their ground state (8 atoms, 147 k-points, 1,560-point k-mesh for the field's response in a reduced basis): 14 min on 16 vCPUs (AMD EPYC).", "Together these used 24 vCPU-hours."]}}